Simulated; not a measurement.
{"formula": "MnPtSi", "space_group": "P-6m2", "property": "orbital make-up of the electronic states", "method": {"name": "r²SCAN, with Löwdin's projections of the states", "program": "our DFT code", "known_error": "In our tests on 61 crystals, our DFT code and VASP agreed within 0.05 eV on a centre and 1 point on a share nine times in ten, but another choice of orbitals often changes a share by 10 to 60% of itself, and typically moves a centre by 0.1 eV, or by 0.3 for an early metal's d and 0.7 for a metal's p."}, "notes": ["Our DFT code projects the states on free atoms' orbitals, made orthogonal by Löwdin's method, and our own script averages over energy, so counts and shares are approximate.", "A shell's centre is the mean energy of the middle 80% of its filled states, over all its element's atoms, and its marks are the means around their 10% and 90% points. Its count includes its share of the bonds, so a formally empty shell has one too.", "Energies are from the Fermi level, and states are counted down to −12 eV, or −17 for Si 3p. A shell may have gaps between its marks, so its centre is a mean and needn't be a level. Weight in a distant band can pull a mark far out, and the centre too.", "Densities of states are of both spins, and are converged to about 5%, except beside narrow peaks and in dips. Those at the Fermi level are averaged over about 0.1 eV, so beside a steep edge they take in its tail.", "The rest of the states lies in shells that aren't named, such as most elements' outer s, or in no orbital, as between the atoms. Most metals' empty p shells aren't projected on, so their neighbours' counts and shares take in part of that weight.", "These states are calculated without spin–orbit coupling, which would split Pt 5d.", "The remaining notes are on the crystal's structure and ground state.", "r²SCAN can give a metal moments that are too large, or that the real one lacks, and can choose the wrong order.", "r²SCAN's large moments on Mn made several metals' volumes over 5% too large in our tests."], "caution": "The crystal's structure or ground state is in some doubt; see the notes after the results.", "structure": {"cell": {"a": 4.134, "c": 2.952}, "sites": [["Mn", "1a", 0, 0, 0], ["Pt", "1d", "1/3", "2/3", 0.5], ["Si", "1f", "2/3", "1/3", 0.5]], "relaxed_in": "r²SCAN", "starting_structure": "a calculated one from the Alexandria database"}, "values": {"filled_shells": {"Mn 3d": {"electrons_per_atom": 5.6, "centre_eV": -3.27, "lower_mark_eV": -5.5, "upper_mark_eV": -1.5}, "Pt 5d": {"electrons_per_atom": 9.0, "centre_eV": -4.55, "lower_mark_eV": -6.6, "upper_mark_eV": -2.1}, "Si 3p": {"electrons_per_atom": 3.1, "centre_eV": -4.64, "lower_mark_eV": -7.9, "upper_mark_eV": -1.0}}, "states_at_the_fermi_level_per_eV_per_atom": 0.36, "mean_states_per_eV_per_atom_in_ranges_from_the_fermi_level": {"−1.5 to 0 eV": 0.41, "−0.3 to 0 eV": 0.36, "0 to 0.3 eV": 0.36, "0 to 1.5 eV": 0.48}, "shares_at_the_fermi_level_percent": {"Mn 3d": 38, "Si 3p": 23, "Pt 5d": 21, "the rest": 18}, "states_at_the_fermi_level_per_eV_per_atom_of_its_element": {"Mn 3d": 0.42, "Pt 5d": 0.23, "Si 3p": 0.25}}, "ground_state": {"method": "r²SCAN", "program": "our DFT code", "energy_above_hull_meV_per_atom": 73, "magnetic_order": "ferromagnetic"}, "notes_on_the_results": {"notes": ["Within 1.5 eV of the Fermi level the density of states, per eV and atom and averaged over about 0.1 eV, is highest (1.11) at the upper end of that range. Within 1.5 eV of the Fermi level it is lowest (0.32) at −0.40 eV.", "The remaining notes are on the crystal's structure and ground state.", "The crystal lies 73 meV per atom above another structure of this formula, one built by analogy with a form of MnNiSi, in space group Pnma."]}, "run_times": {"this_property": ["Our DFT code, r²SCAN single point with density of states (3 atoms, 1,200 k-points, 7,128-point k-mesh for the density of states, spin-polarised): 73 s on 4 vCPUs (Intel Xeon)."]}}